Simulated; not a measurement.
{"formula": "K2Rh2GeO6", "space_group": "C2/m", "property": "relaxed structure and formation energy", "method": {"name": "r²SCAN", "program": "dft", "known_error": "On oxides and halides in our tests, it missed measured formation enthalpies by 0.07 eV per atom and volumes by 1% on average. Its competing phases and elements may have used any of our builds. Put on one zero, their energies agreed within 0.13 meV per atom in nine of ten, but about one magnetic run in fifty ended in another state."}, "notes": ["A learned potential took the relaxation's first steps, and DFT finished it. No distortion of lower symmetry was looked for, except any that an order of spins or orbitals brings, so the crystal may be unstable against one.", "The hull is built from a list of measured and predicted phases of these elements, in the same method. Most of those were relaxed by a learned potential and then loosely by DFT, which in a few left the potential's cell as it was.", "In our tests the cohesive energies of 22 transition metals missed by 0.4 eV per atom on average, and a compound carries its elements' errors in proportion.", "A label such as O1 counts that element's sites, in the structure's order.", "The formation energy is relative to bcc K, fcc Rh, diamond Ge and O₂ molecules.", "Our list of phases has no other structure of this formula, so none was compared.", "In our tests on compounds of Rh, Ir, Pd, Pt or Au with oxygen or a halogen, the gap in r²SCAN was typically 30 to 50% narrower than HSE06's, which may itself be too wide."], "values": {"formation_energy_eV_per_atom": -1.491, "energy_above_hull_meV_per_atom": 0, "cohesive_energy_eV_per_atom": 4.54, "band_gap_eV": 2.3, "gap_is_direct": false, "least_direct_gap_eV": 2.34, "density_g_per_cm3": 5.19, "volume_Å3_per_atom": 13.17, "magnetic_order": "none", "dimensions_of_bonding": 3, "is_polar": false, "nearest_neighbours_Å": {"Ge–O": 1.94, "Rh–O": 2.06, "K–O": 2.66}, "neighbours": {"K": "6 O (2 at 2.66, 2 at 2.68 and 2 at 2.71 Å)", "Rh": "6 O at 2.06 Å [RhO₆ octahedron, angles 78 to 99°]", "Ge": "6 O (2 at 1.94 and 4 at 1.95 Å) [GeO₆ octahedron, angles 84 to 96°]", "O1": "1 Ge at 1.94 Å, 2 Rh at 2.06 Å and 2 K at 2.66 Å", "O2": "1 Ge at 1.95 Å, 2 Rh at 2.06 Å and 2 K at 2.68 and 2.71 Å"}, "shortest_distances_of_other_pairs_Å": {"K–K": 2.99, "Rh–Ge": 3.04, "Rh–Rh": 3.04, "K–Rh": 3.45, "K–Ge": 3.54}, "lowest_mixture_of_other_formulas": [{"formula": "K2Rh3O6", "space_group": "C2/m", "share_of_atoms": 0.6, "formation_energy_eV_per_atom": -1.238, "structure_is_from": "Alexandria"}, {"formula": "K2Ge4O9", "space_group": "P-3c1", "share_of_atoms": 0.273, "formation_energy_eV_per_atom": -1.929}, {"formula": "K2GeO3", "space_group": "Cmce", "share_of_atoms": 0.109, "formation_energy_eV_per_atom": -1.932, "structure_is_by_analogy": true}, {"formula": "Rh", "share_of_atoms": 0.018}], "energy_above_that_mixture_meV_per_atom": -11}, "structure": {"cell": {"a": 5.259, "b": 9.13, "c": 6.337, "beta": 107.7}, "sites": [["K", "4g", 0, 0.1719, 0], ["Rh", "4h", 0, 0.3335, 0.5], ["Ge", "2c", 0, 0, 0.5], ["O", "4i", 0.2568, 0, 0.3352], ["O", "8j", 0.2189, 0.159, 0.6653]], "relaxed_in": "r²SCAN", "before_relaxation": {"source": "a guess, made by putting other elements into another crystal's structure, and relaxing or resizing it with learned potentials", "space_group": "C2/m", "cell": {"a": 5.247, "b": 9.11, "c": 6.333, "beta": 107.48}, "sites": [["K", "4g", 0, 0.1704, 0], ["Rh", "4h", 0, 0.3338, 0.5], ["Ge", "2c", 0, 0, 0.5], ["O", "4i", 0.2549, 0, 0.3339], ["O", "8j", 0.2179, 0.158, 0.6671]]}}, "notes_on_the_results": {"notes": ["Through its 6 O, Rh shares edges with 3 Rh and 3 Ge. Through its 6 O, Ge shares edges with 6 Rh. That count leaves out K.", "The relaxed crystal is itself among the listed phases, one built by analogy with a form of K₂Rh₂SnO₆.", "No moments survive from a start with parallel spins.", "The band gap is indirect, from the zone-boundary point k = (0, 1, 0) to a point near k = (0.25, 0.83, 0.19). The least direct gap lies at a point near k = (0.25, 0.75, 0.19). Here k is in the reciprocal axes of the conventional cell."]}, "run_times": {"relaxation_and_ground_state": ["The learned potential PET-MAD, first guess at the structure, which DFT may not use (11 atoms): 16 s on 4 vCPUs (AMD EPYC).", "r²SCAN single point, 2 runs (11 atoms): 12 s (80 k-points, spin-polarised) and 24 s (240 k-points) on 4 vCPUs (Intel Xeon).", "r²SCAN relaxation (11 atoms, 80 k-points, 5 steps): 22 s on 4 vCPUs (Intel Xeon).", "r²SCAN single point with band energies, 3 runs (11 atoms, 80 k-points): from 10 s (bands at 17 k-points) to 28 s (bands at 115 k-points) on 4 vCPUs (Intel Xeon), summing to 58 s.", "Together these used 8.8 vCPU-minutes."]}}